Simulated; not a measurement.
{"formula": "Re2P5", "space_group": "P-1", "property": "spin–orbit splittings at the band edges", "method": {"name": "r²SCAN with spin–orbit coupling", "program": "dft", "known_error": "In our tests on 11 semiconductors with no atom heavier than tellurium, r²SCAN's split-off energies were typically 5% under the measured ones (in Carrier and Wei, arXiv:cond-mat/0403409), while its gaps are usually too narrow, and its spin splittings have had only one test against measurement (Sakano et al., arXiv:1205.3005)."}, "notes": ["The bands, and so the gap, were made self-consistent with spin–orbit coupling, with no atom moved.", "The crystal has an inversion, which with time reversal keeps every level twofold, so no band's spins are split."], "values": {"r²SCAN_gap_without_the_coupling_eV": 0.65, "r²SCAN_gap_with_the_coupling_eV": 0.61, "valence_top_at": "Γ", "conduction_bottom_at": "Γ", "valence_spin_splitting_meV": 0, "valence_spin_splitting_coefficient_α_eV_Å": 0, "conduction_spin_splitting_meV": 0, "conduction_spin_splitting_coefficient_α_eV_Å": 0}, "structure": {"cell": {"a": 7.35, "b": 8.251, "c": 8.363, "alpha": 69.77, "beta": 67.88, "gamma": 87.07}, "sites": [["Re", "2i", 0.0566, 0.0879, 0.0976], ["Re", "2i", 0.1786, 0.5204, 0.2502], ["Re", "2i", 0.3037, 0.142, 0.7103], ["Re", "2i", 0.4258, 0.5783, 0.8577], ["P", "2i", 0.0228, 0.7823, 0.168], ["P", "2i", 0.108, 0.4158, 0.0479], ["P", "2i", 0.1364, 0.0403, 0.3679], ["P", "2i", 0.1607, 0.584, 0.5208], ["P", "2i", 0.2703, 0.8441, 0.7401], ["P", "2i", 0.281, 0.2532, 0.4034], ["P", "2i", 0.3188, 0.8354, 0.4648], ["P", "2i", 0.3755, 0.4517, 0.636], ["P", "2i", 0.3986, 0.0858, 0.9533], ["P", "2i", 0.4651, 0.6917, 0.056]], "relaxed_in": "r²SCAN", "starting_structure": "a measured one from the Crystallography Open Database"}, "ground_state": {"method": "r²SCAN", "program": "dft", "energy_above_hull_meV_per_atom": 0, "magnetic_order": "none"}, "notes_on_the_results": {"notes": ["Without the coupling, neither edge is a threefold level that lies clear of the other bands, so no split-off energy is given.", "The remaining notes are on the crystal's structure and ground state.", "At its size, the gap in r²SCAN is typically 20 to 40% too narrow, by our tests, and can be under half the real one."]}, "run_times": {"this_property": ["r²SCAN+SOC single point with band energies (28 atoms, 36 k-points, with a search for the band edges over many further k-points): 43 s on 16 vCPUs (AMD EPYC)."]}}